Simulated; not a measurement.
{"title": "Diffusion of Ta through HfC, by Hf vacancies", "series": ["Guests in HfC, on the Hf site", "Ta in conducting carbides, on a metal's site"], "method": "Plane-wave PAW DFT in our DFT code, in a neutral periodic cell of the ideal crystal, of fixed size, at 0 K, with no zero-point energy or spin–orbit coupling. The learned potentials PET-MAD-S 1.6 and PET-OMat-S 1.0 proposed starting structures, and give none of the values. r²SCAN relaxed them with quicker settings: a 2×2×2 k-mesh, a smearing of 0.2 eV, coarser grids, larger cores for a host's late metals, and plane waves that fade out around 390 eV. r²SCAN's energies are single points at those structures, on a 5×5×5 mesh (interpolated from a coarser one) with that cutoff at 390 eV and a search for lower electronic and magnetic states, and are extrapolated from a smearing of 0.1 eV to none. PBEsol, RPBE and optB86b-vdW gave single points on the coarse mesh, with spin only where r²SCAN has moments and with those structures stretched to each one's own lattice, and take r²SCAN's correction for the mesh. Tantalum has 13 valence electrons.", "search": "As the barrier was high, each potential led a search of its own. In the one that is kept, the potential found 42 forms and tried 189 paths between them. Over both, r²SCAN made 80 relaxations, screened the saddles that could matter by single points, and made 48 climbing-image elastic bands, from bent starts. No saddle's vibrations were calculated. The search allows one vacancy, within 6.0 Å of the guest, and at most one host atom on a wrong site, so it leaves out clusters of vacancies. This is diffusion through the perfect lattice, while in a real film grain boundaries are often much faster.", "definitions": "The migration barrier is the highest saddle of the lowest path found on which the guest can travel without end, over the defect's lowest form. The pair has to travel as a whole, so the vacancy must also get round the guest, or leave it and come back. A binding energy is positive where the two attract. The activation energies are the highest saddle over the lone guest on its site, with and without the cost of making the vacancy, and hold at low temperature while few guests are paired. But where a vacancy costs less than the binding energy, most guests on these sites are paired in equilibrium, so the one with equilibrium vacancies counts from the pair, and equals the migration barrier. Clusters aren't allowed for. A guest that prefers another sort of site has to pay that difference too. A removed host atom goes to a reservoir at either of two limits. Each is where the host meets that pure element (hexagonal close-packed Hf; diamond) or, if that comes first, where the other element's vacancies cost nothing. Each method has its own limits, which are named as in r²SCAN. These are outer bounds, which ignore antisites, the host's other compounds and any that the guest would form. A relaxation volume is by how much the defect would swell a free crystal, and directions are on the conventional cell's three axes.", "known_errors": "Against measurements, the main method's activation energies with equilibrium vacancies, taken at a pure element's chemical potential or midway between the two and not at these records' narrower limits, were 51% off on average (2.25 eV, and at worst 101% too high, for Mo in MoSi₂) for 10 cases in TiC, ZrC, NbC, NiAl, MoSi₂, TiSi₂, CoSi₂ and TiN, and 9 were too high. That misses our mark for the values. The other functionals erred alike. The cell's size and the search's limits explain a part. The rest, which wasn't tested, is probably that real samples are off stoichiometry, and diffuse by clusters of defects or along boundaries. So diffusion in a real film may be many decades faster. The barrier wasn't checked apart from the other terms. In tests, a final mesh 1.6 times as dense moved 9 barriers by 0.01 eV on average (0.4% of their size, and 0.03 eV at most), and 21 vacancies' formation energies by 0.03 eV on average (1.4% of their size, and 0.13 eV at most). Cells of twice the size moved 14 barriers by 0.09 eV on average (3.0% of their size, and 0.39 eV at most), and 12 vacancies' formation energies by 0.07 eV on average (2.3% of their size, and 0.29 eV at most). VASP in our DFT code's place moved 7 barriers by 0.01 eV on average (0.3% of their size, and 0.02 eV at most), and 4 vacancies' formation energies by 0.01 eV on average (0.3% of their size, and 0.02 eV at most). The search can miss a lower path or form. Of 53 routes that a test searched again, twice as hard and with other potentials, 4 ended with a saddle or a resting form over 0.1 eV lower, and 2 with one that much higher, by up to 23% of the barrier. Binding energies are less sure in proportion. The denser mesh moved 7 of them by 0.03 eV on average (9% of their size, and 0.06 eV at most), and the larger cells moved 10 by 0.04 eV (10%, and 0.14 eV at most).", "host": {"name": "HfC", "structure": "rock salt", "space_group": "Fm-3m (225)", "r²SCAN lattice constants, Å": [4.641, 4.641, 4.641], "r²SCAN bulk modulus, GPa": 245, "supercell": "128 sites, at least 13.13 Å from their images", "formation energy, eV per atom": {"r²SCAN": -1.14, "PBEsol": -1.0, "RPBE": -0.97, "optB86b-vdW": -1.05}, "r²SCAN mean Bader charges, e": {"Hf": 2.07, "C": -2.07}, "r²SCAN chemical potentials, in eV from the pure elements'": {"Hf-rich (where C vacancies cost nothing)": {"Hf": -0.84, "C": -1.44}, "C-rich": {"Hf": -2.28, "C": 0.0}}}, "values": {"migration barrier, eV": {"r²SCAN": 6.45, "PBEsol": 6.43, "RPBE": 6.09, "optB86b-vdW": 6.32}, "vacancy's formation energy, eV": {"against pure Hf": {"r²SCAN": 9.13, "PBEsol": 9.01, "RPBE": 8.19, "optB86b-vdW": 9.04}, "Hf-rich (where C vacancies cost nothing)": {"r²SCAN": 8.29, "RPBE": 7.36, "optB86b-vdW": 8.36}, "C-rich": {"r²SCAN": 6.85, "RPBE": 6.24, "optB86b-vdW": 6.94}}, "activation energy with equilibrium vacancies, eV": {"Hf-rich (where C vacancies cost nothing)": {"r²SCAN": 14.54, "PBEsol": 14.47, "RPBE": 13.26, "optB86b-vdW": 14.5}, "C-rich": {"r²SCAN": 13.1, "PBEsol": 13.25, "RPBE": 12.14, "optB86b-vdW": 13.08}}, "the lone vacancy": "It rebuilds itself, which gains 0.72 eV in r²SCAN with the quicker settings. Empty or shared sites: Hf, C. An atom of C lies off the sites, 1.35 Å from an atom of C.", "binding energy of the lowest pair, eV": {"r²SCAN": 0.2, "PBEsol": 0.17, "RPBE": 0.19, "optB86b-vdW": 0.18}, "activation energy at a fixed concentration of vacancies, eV": {"r²SCAN": 6.25, "RPBE": 5.9, "optB86b-vdW": 6.14}, "the path's highest hop that moves the guest": {"in which": "the guest moves 2.69 Å", "its top over the lowest pair, eV": {"r²SCAN": 6.45, "PBEsol": 6.43, "RPBE": 6.09, "optB86b-vdW": 6.32}}, "directions": "That barrier is for travel in all three dimensions."}, "rates": {"about": "Each is log₁₀ of a rate in s⁻¹, as ν exp(−E/kT) with that functional's energy. ν is 4.9 THz, the frequency in a sine-shaped well of the limiting hop's r²SCAN height, length and mass. That leaves out the entropy and the number of equivalent hops, which can add two or more decades, and an error of 0.1 eV is 0.75 decades at 400 °C.", "one pair's passages over the highest saddle": {"100 °C": {"r²SCAN": -74.4, "PBEsol": -74.1, "RPBE": -69.6, "optB86b-vdW": -72.6}, "400 °C": {"r²SCAN": -35.6, "PBEsol": -35.4, "RPBE": -32.9, "optB86b-vdW": -34.6}, "800 °C": {"r²SCAN": -17.6, "PBEsol": -17.5, "RPBE": -15.9, "optB86b-vdW": -17.0}}}, "the lowest form, in r²SCAN": {"form": "The guest is on a site of Hf, 0.19 Å from its centre. Empty or shared sites: C (2.5 Å from the guest), Hf (3.4 Å from the guest). An atom of C (4.1 Å from the guest) lies off the sites, 1.35 Å from an atom of C.", "guest's nearest atoms' distances, Å": {"C": [2.09, 2.16, 2.24, 2.26, 2.35]}, "guest's Bader charge, e": 1.87, "guest's Bader volume, Å³": 13.6, "guest's moment, μB": 0.0, "relaxation volume, Å³": -0.9, "atoms around the guest (x y z from it, Å)": "C -2.09 0.06 -0.01; C 0.08 -2.15 -0.01; C 0.20 0.04 2.23; C 0.21 0.04 -2.25; C 0.18 2.34 -0.01; Hf -2.17 -2.29 0.00; Hf -2.16 0.06 2.33; Hf 0.15 -2.25 -2.25; Hf -2.16 0.05 -2.35; Hf 0.23 -2.25 2.26; Hf -2.15 2.38 -0.01; Hf 0.19 2.36 2.29; Hf 0.19 2.36 -2.31; Hf 2.50 0.02 2.39; Hf 2.53 0.11 -2.40"}, "the highest saddle, in r²SCAN": {"on a hop in which": "the guest moves 2.69 Å", "guest's nearest atoms' distances, Å": {"C": [1.98, 1.98, 2.24, 2.34, 2.46]}, "guest's Bader charge, e": 1.89, "guest's Bader volume, Å³": 12.6, "guest's moment, μB": 0.0, "relaxation volume, Å³": 6.8, "atoms around the guest (x y z from it, Å)": "C -0.29 -1.42 -1.34; C -0.28 1.40 1.38; C 0.43 1.09 -1.91; C 1.68 1.12 -1.18; C 1.98 -1.03 1.03; Hf 2.18 1.25 1.26; Hf 2.20 -1.29 -1.23; C -2.54 -1.11 1.12; C -2.59 1.14 -1.12; Hf -2.57 -1.18 -1.15; Hf -2.56 1.18 1.18; C -0.12 1.19 -3.22"}, "path": {"about": "Energies here are r²SCAN's with the quicker settings, over form A, which is the lowest with the final ones. These hops can be repeated without end, and each round advances the guest by 2.32 Å along [0 0 1] on average.", "forms": {"A": {"energy, eV": 0.0, "form": "The guest is on a site of Hf, 0.19 Å from its centre. Empty or shared sites: C (2.5 Å from the guest), Hf (3.4 Å from the guest). An atom of C (4.1 Å from the guest) lies off the sites, 1.35 Å from an atom of C."}, "B": {"energy, eV": -0.03, "form": "The guest is on a site of Hf, 0.09 Å from its centre. Empty or shared sites: Hf (3.2 Å from the guest), C (3.9 Å from the guest). An atom of C (4.4 Å from the guest) lies off the sites, 1.35 Å from an atom of C."}, "C": {"energy, eV": 0.02, "form": "The guest is on a site of Hf, 0.07 Å from its centre. Empty or shared sites: Hf (3.2 Å from the guest), C (5.1 Å from the guest). An atom of C (4.0 Å from the guest) lies off the sites, 1.35 Å from an atom of C."}, "D": {"energy, eV": 0.31, "form": "The guest is on a site of Hf, 0.19 Å from its centre. Empty or shared sites: C (2.5 Å from the guest), Hf (3.4 Å from the guest). An atom of C (4.3 Å from the guest) lies off the sites, 1.52 Å from an atom of C."}, "E": {"energy, eV": 0.11, "form": "The guest is on a site of Hf, 0.2 Å from its centre. Empty or shared sites: C (2.5 Å from the guest), Hf (3.4 Å from the guest). An atom of C (4.1 Å from the guest) lies off the sites, 1.35 Å from an atom of C."}, "F": {"energy, eV": 0.25, "form": "The guest is on a site of Hf, 0.19 Å from its centre. Empty or shared sites: C (2.5 Å from the guest), Hf (3.5 Å from the guest). An atom of C (3.0 Å from the guest) lies off the sites, 1.35 Å from an atom of C."}, "G": {"energy, eV": 3.11, "form": "The guest is on a site of Hf, 0.39 Å from its centre. Empty or shared sites: C (2.6 Å from the guest), Hf (4.9 Å from the guest). An atom of C (2.0 Å from the guest) lies off the sites, 1.45 Å from an atom of C."}, "H": {"energy, eV": 0.66, "form": "The guest is on a site of Hf, 0.02 Å from its centre. Empty site: Hf (4.6 Å from the guest)."}, "I": {"energy, eV": 3.92, "form": "The guest is on a site of Hf, 0.57 Å from its centre. Empty or shared sites: C (2.8 Å from the guest), Hf (2.8 Å from the guest). An atom of C (2.1 Å from the guest) lies off the sites, 1.52 Å from an atom of C."}, "J": {"energy, eV": 0.68, "form": "The guest is on a site of Hf, 0.07 Å from its centre. Empty site: Hf (3.2 Å from the guest)."}}, "hops": [{"from": "B", "to": "C", "in which": "an atom of C moves 2.72 Å and an atom of C moves 1.08 Å", "top, eV": 1.22}, {"from": "C", "to": "D", "in which": "an atom of C moves 3.2 Å and an atom of C moves 2.66 Å", "top, eV": 2.66}, {"from": "D", "to": "E", "in which": "an atom of C moves 0.72 Å", "top, eV": 0.52}, {"from": "E", "to": "F", "in which": "an atom of C moves 1.27 Å", "top, eV": 0.77}, {"from": "F", "to": "G", "in which": "an atom of Hf moves 3.35 Å and an atom of C moves 1.24 Å", "top, eV": 5.31}, {"from": "G", "to": "H", "in which": "an atom of C moves 1.57 Å", "top, eV": 3.45}, {"from": "H", "to": "G", "in which": "an atom of C moves 1.57 Å", "top, eV": 3.45}, {"from": "G", "to": "F", "in which": "an atom of Hf moves 3.35 Å and an atom of C moves 1.24 Å", "top, eV": 5.31}, {"from": "F", "to": "E", "in which": "an atom of C moves 1.27 Å", "top, eV": 0.77}, {"from": "E", "to": "D", "in which": "an atom of C moves 0.72 Å", "top, eV": 0.52}, {"from": "D", "to": "C", "in which": "an atom of C moves 3.2 Å and an atom of C moves 2.66 Å", "top, eV": 2.66}, {"from": "C", "to": "I", "in which": "the guest moves 2.69 Å", "top, eV": 6.44}, {"from": "I", "to": "J", "in which": "an atom of C moves 2.06 Å", "top, eV": 4.46}, {"from": "J", "to": "C", "in which": "an atom of C moves 2.65 Å", "top, eV": 3.69}, {"from": "C", "to": "B", "in which": "an atom of C moves 2.72 Å and an atom of C moves 1.08 Å", "top, eV": 1.22}]}, "run_times": ["r²SCAN relaxation of the perfect supercell, in our DFT code (128 atoms): 133 s on 16 vCPUs (AMD EPYC).", "r²SCAN single points at the full cutoff, on the fine mesh with a search for lower electronic states, and on the coarse mesh, in our DFT code, 2 runs (127 to 128 atoms): 669 to 695 s each on 32 vCPUs (AMD EPYC).", "single points in PBEsol, RPBE, optB86b-vdW, in our DFT code, 2 runs (127 to 128 atoms): 291 to 339 s each on 8 vCPUs (AMD EPYC, Intel Xeon).", "relaxations of a reference crystal or molecule in each functional, in our DFT code, 8 runs (1 to 8 atoms): 4 to 20 s each on 8 vCPUs (AMD EPYC).", "a search for forms and paths with the learned potential PET-OMat-S 1.0, which only proposes structures (127 atoms): 3,516 s on 8 vCPUs (AMD EPYC).", "a stretch of the search for the lowest path, which is many r²SCAN relaxations and elastic bands, in our DFT code, 2 runs (127 atoms): 631 to 1,320 s each on one H100.", "a search for forms and paths with the learned potential PET-MAD-S 1.6, which only proposes structures (127 atoms): 3,156 s on 8 vCPUs (AMD EPYC).", "r²SCAN single points at the full cutoff, on the fine mesh with a search for lower electronic states, and on the coarse mesh, in our DFT code, 4 runs (127 to 128 atoms): 40 to 50 s each on one H100.", "single points in PBEsol, RPBE, optB86b-vdW, in our DFT code, 2 runs (127 to 128 atoms): 11 to 25 s each on one H100.", "a search for single sites' forms with the learned potential PET-OMat-S 1.0, which only proposes structures, 2 runs (127 to 128 atoms): 90 to 692 s each on 4 vCPUs (AMD EPYC).", "r²SCAN relaxations of one site, in our DFT code, 2 runs (127 to 128 atoms): 475 to 1,408 s each on 8 vCPUs (AMD EPYC, AMD EPYC 9755)."]}